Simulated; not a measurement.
{"formula": "YHI2", "space_group": "R3m", "property": "orbital make-up of the electronic states", "method": {"name": "r²SCAN+rVV10, with Löwdin's projections of the states", "program": "our DFT code", "known_error": "In our tests on 61 crystals, our DFT code and VASP agreed within 0.05 eV on a centre and 1 point on a share nine times in ten, but another choice of orbitals often changes a share by 10 to 60% of itself, and typically moves a centre by 0.1 eV, or by 0.3 for an early metal's d and 0.7 for a metal's p."}, "notes": ["Our DFT code projects the states on free atoms' orbitals, made orthogonal by Löwdin's method, and our own script averages over energy, so counts and shares are approximate.", "A shell's centre is the mean energy of the middle 80% of its filled states, over all its element's atoms, and its marks are the means around their 10% and 90% points. Its count includes its share of the bonds, so a formally empty shell has one too.", "Energies are from the valence-band top, and states are counted down to −12 eV, or −17 for Y 4d and I 5p. A shell may have gaps between its marks, so its centre is a mean and needn't be a level. Weight in a distant band can pull a mark far out, and the centre too.", "The shares of the highest filled and the lowest empty state are means over any states that are degenerate with them. Those within 0.3 eV can differ, since a flatter band nearby can outweigh that state.", "The rest of the states lies in shells that aren't named, such as most elements' outer s, or in no orbital, as between the atoms. Most metals' empty p shells aren't projected on, so their neighbours' counts and shares take in part of that weight.", "The d shell of Y is wide enough to take in part of the neighbours' states, so its weight in the filled states can be too high.", "These states are calculated without spin–orbit coupling, which would split I 5p.", "The remaining notes are on the crystal's structure and ground state.", "The gap of a halide in r²SCAN+rVV10 is typically 25 to 35% too narrow, by our tests.", "With spin–orbit coupling a gap in r²SCAN+rVV10 is usually too narrow, so it needn't be nearer the real one than the gap without."], "values": {"filled_shells": {"Y 4d": {"electrons_per_atom": 2.0, "centre_eV": null, "lower_mark_eV": null, "upper_mark_eV": -0.8}, "H 1s": {"electrons_per_atom": 1.2, "centre_eV": -2.64, "lower_mark_eV": -4.3, "upper_mark_eV": -0.7}, "I 5p": {"electrons_per_atom": 5.2, "centre_eV": -1.95, "lower_mark_eV": -3.6, "upper_mark_eV": -0.8}}, "shares_within_0.3_eV_of_the_valence_band_top_percent": {"I 5p": 62, "H 1s": 24, "Y 4d": 13, "the rest": 1}, "shares_within_0.3_eV_of_the_conduction_band_bottom_percent": {"Y 4d": 72, "I 5p": 17, "H 1s": 1, "the rest": 10}, "shares_of_the_highest_filled_state_percent": {"I 5p": 60, "H 1s": 31, "Y 4d": 8, "the rest": 1}, "shares_of_the_lowest_empty_state_percent": {"Y 4d": 72, "I 5p": 17, "the rest": 11}}, "structure": {"cell": {"a": 3.984, "c": 23.173}, "sites": [["Y", "3a", 0, 0, 0], ["H", "3a", 0, 0, 0.3333], ["I", "3a", 0, 0, 0.5755], ["I", "3a", 0, 0, 0.7578]], "relaxed_in": "r²SCAN+rVV10", "starting_structure": "a calculated one from the Open Quantum Materials Database"}, "ground_state": {"method": "r²SCAN+rVV10", "program": "our DFT code", "energy_above_hull_meV_per_atom": 0, "magnetic_order": "none"}, "notes_on_the_results": {"notes": ["Part of Y 4d lies far down, among the s bands, which pull its lower mark down to −8.2 eV, and can pull its centre too, which comes out at −2.33 eV, so neither is given as a value.", "The remaining notes are on the crystal's structure and ground state.", "The crystal's relaxation began in space group Cm with 4 atoms in the primitive cell, and ended within 0.03 Å of the higher symmetry of space group R3m."]}, "run_times": {"this_property": ["Our DFT code, r²SCAN+rVV10 single point with density of states (4 atoms, 8×8×8 k-mesh, 16×16×16 k-mesh for the density of states): 83 s on 16 vCPUs (Intel Xeon)."]}}